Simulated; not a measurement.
{"formula": "CsGeBr3", "space_group": "R3m", "property": "an insulator's quasiparticle gap, with spin–orbit coupling", "method": {"name": "G₀W₀ with spin–orbit coupling, starting from the crystal as relaxed in r²SCAN+rVV10", "program": "dft", "run_in": "G₀W₀ with spin–orbit coupling", "as_run": ["G₀W₀ from r²SCAN, by the DFT code, on the structure that r²SCAN+rVV10 relaxed in the DFT code, with the screening's full dependence on frequency and without phonons. Each band edge is then moved as spin–orbit coupling moves it in r²SCAN."], "by_quantity": ["band gap, least direct gap: G₀W₀ from r²SCAN, plus r²SCAN's shift by spin–orbit coupling"], "in_general": "One step of many-body perturbation theory corrects the band edges, usually r²SCAN's. With elements beyond Ni, each then moves as spin–orbit coupling moves it in r²SCAN. Excitons and phonons are left out. On 23 heavy-atom crystals it missed measured gaps by 0.2 eV on average and 0.9 at worst, mostly too wide. Beyond those, CsF's was 0.8 too narrow. Copper's filled d levels make gaps about 1 eV too narrow, probably partly because our basis is incomplete. The DFT code calculates the quasiparticle levels, and r²SCAN's with and without the coupling. Our own scripts extrapolate the first in plane waves and k-points, interpolate them onto the crystal's denser bands, and add the coupling's effect.", "caveats": ["No parameter was fitted to measurement, but r²SCAN is G₀W₀'s usual start here because it came nearest to measured gaps in tests, which may have included this crystal."]}, "notes": ["G₀W₀ from r²SCAN, by the DFT code, on the structure that r²SCAN+rVV10 relaxed in the DFT code, with the screening's full dependence on frequency and without phonons. Each band edge is then moved as spin–orbit coupling moves it in r²SCAN."], "structure": {"cell": {"a": 7.827, "c": 9.849}, "sites": [["Cs", "3a", 0, 0, 0], ["Ge", "3a", 0, 0, 0.4767], ["Br", "9b", 0.1606, 0.8394, 0.3423]], "relaxed_in": "r²SCAN+rVV10", "starting_structure": "a calculated one from the Materials Project"}, "values": {"band_gap_by_G₀W₀_plus_r²SCAN's_shift_by_spin–orbit_coupling_in_eV": 2.15, "least_direct_gap_by_G₀W₀_plus_r²SCAN's_shift_by_spin–orbit_coupling_in_eV": 2.15, "excess_of_the_least_direct_gap_over_the_band_gap_by_G₀W₀_plus_r²SCAN's_shift_by_spin–orbit_coupling_in_eV": 0}, "notes_on_the_results": {"notes": ["Band gap in G₀W₀, with spin–orbit coupling: 2.15 eV, direct, at the zone-boundary point k = (0, 0, 1.5). Here k is in the reciprocal axes of the conventional cell. Without the coupling the band gap is 2.20 eV. The steps and the error that follow are of that gap.", "In r²SCAN without rVV10, G₀W₀'s two edge states lie 1.22 eV apart. With bare exact exchange in place of r²SCAN's exchange and correlation they would lie 5.8 eV apart, so screening takes back 3.6 eV. The quasiparticles' weights Z are 0.78 at the top and 0.79 at the bottom.", "Convergence: 216 k-points, with the screening and the empty bands cut off at 100 eV, give an unconverged 1.98 eV. Extrapolating the mesh, from 80 and 216 points, changes that by 0.00 eV. Extrapolating the basis, by runs with harder PAW files and cutoffs of up to 260 eV on a coarser mesh, and by a remainder that is fitted to higher cutoffs in small cells, changes it by +0.22 eV. The numerical error is about ±0.06 eV, mostly from the basis."], "on_the_method": {"caveats": ["The numerical error is about ±0.06 eV, mostly from the basis."], "uncertainty_of_the_calculation": {"band gap": "0.06 eV"}}}, "run_times": {"this_calculation": ["G₀W₀@r²SCAN quasiparticle energies with their ground state, 6 runs (5 atoms): from 5 s (2 k-points, 418 bands, 100 eV screening cutoff) to 54 s (2 k-points, 1,695 bands, 260 eV screening cutoff) on 4 vCPUs (AMD EPYC), summing to 2.5 min.", "G₀W₀@r²SCAN quasiparticle energies with their ground state (5 atoms, 6×6×6 k-mesh, 418 bands, 100 eV screening cutoff): 87 s on 16 vCPUs (Intel Xeon).", "r²SCAN+rVV10 single point with band energies, 2 runs (5 atoms, 54 k-points): 4 s (bands at 1 k-point) and 6 s (bands at 36 k-points) on 4 vCPUs (AMD EPYC).", "r²SCAN single point, 2 runs (5 atoms): 3 s (54 k-points) and 6 s (256 k-points) on 4 vCPUs (AMD EPYC).", "r²SCAN single point with band energies, 3 runs (5 atoms, 54 k-points): from 5 s (bands at 1 k-point) to 12 s (bands at 69 k-points) on 4 vCPUs (AMD EPYC), summing to 24 s.", "r²SCAN+SOC single point with band energies (5 atoms, 54 k-points, with a search for the band edges over many further k-points): 7 s on 16 vCPUs (AMD EPYC).", "Together these used 38 vCPU-minutes."]}}